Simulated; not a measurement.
{"formula": "CoRh2O4", "space_group": "Fd-3m", "property": "Bader charges", "method": {"name": "r²SCAN+U (U = 2.3 eV on Co), with Bader's analysis of the density", "program": "our DFT code", "known_error": "In our tests on over 100 crystals, our DFT code's and VASP's mean charges of an element differed by 0.01 e in the median, and by about 0.3 e at most, in perchlorates, where our DFT code's match a calculation with all the electrons."}, "notes": ["A Bader charge is not an oxidation state: in a salt it's usually smaller, and in an alloy it also counts how the atoms share the space.", "Our own script averages the atoms' charges, and gives any maximum of the density on a bond between two like atoms of a non-metal or metalloid to those atoms.", "The remaining notes are on the crystal's structure and ground state.", "In our tests on oxides, the gap in r²SCAN with a U missed measured ones by 0.5 eV on average, and was about as often too wide as too narrow.", "r²SCAN+U can choose the wrong magnetic order, or give one to a crystal that really has none."], "values": {"mean_charges_e": {"Co": 1.37, "Rh": 1.36, "O": -1.02}, "mean_basin_volumes_Å3": {"Co": 11.7, "Rh": 11.5, "O": 10.7}}, "structure": {"origin_choice": 2, "cell": {"a": 8.528}, "sites": [["Co", "8a", 0.125, 0.125, 0.125], ["Rh", "16d", 0.5, 0.5, 0.5], ["O", "32e", 0.26, 0.26, 0.26]], "relaxed_in": "r²SCAN+U (U = 2.3 eV on Co)", "starting_structure": "a calculated one from the Materials Project"}, "ground_state": {"method": "r²SCAN+U", "program": "our DFT code", "energy_above_hull_meV_per_atom": 0, "magnetic_order": "antiferromagnetic"}, "run_times": {"this_property": ["Our DFT code, r²SCAN+U single point with Bader charges (14 atoms, 6×6×6 k-mesh, spin-polarised): 29 s on 4 vCPUs (AMD EPYC)."]}}